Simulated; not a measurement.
{"formula": "Cu2OF2", "space_group": "Ibam", "property": "relaxed structure and formation energy", "method": {"name": "r²SCAN+U (U = 3 eV on Cu)", "program": "dft", "known_error": "On oxides, oxysalts and halides of mono- and divalent Cu in our tests, each left out of the fit of its elements' energies, it missed measured formation enthalpies by 0.02 eV per atom on average. Its competing phases and elements may have used one too. Put on one zero, their energies agreed within 0.13 meV per atom in nine of ten, but about one magnetic run in fifty ended in another state."}, "notes": ["DFT took every step of the relaxation. No distortion of lower symmetry was looked for, except any that an order of spins or orbitals brings, so the crystal may be unstable against one.", "The hull is built from a list of measured and predicted phases of these elements, in the same method. Most of those were relaxed by a learned potential and then loosely by DFT, which in a few left the potential's cell as it was.", "The energies of the metals with a U, and of O₂, F₂ and Cl₂, each have a shift that is fitted to measured formation enthalpies.", "The formation energy is relative to Cu's fitted energy, O₂'s fitted energy and F₂'s fitted energy.", "In our tests on five chlorides and bromides, the gap in r²SCAN with a U was up to 1.5 eV too narrow. We have tested no fluoride, whose gap may be several eV too narrow.", "r²SCAN+U can choose the wrong magnetic order, or give one to a crystal that really has none."], "caution": "Some of these results are doubtful; see the notes after them.", "structure": {"cell": {"a": 4.991, "b": 8.763, "c": 5.116}, "sites": [["Cu", "8j", 0.215, 0.1051, 0], ["O", "4a", 0, 0, 0.25], ["F", "8j", 0.0907, 0.3356, 0]], "relaxed_in": "r²SCAN+U (U = 3 eV on Cu)", "before_relaxation": {"source": "a calculated one from the Open Quantum Materials Database", "space_group": "Ibam", "cell": {"a": 4.983, "b": 8.894, "c": 4.468}, "sites": [["Cu", "8j", 0.2338, 0.1117, 0], ["O", "4a", 0, 0, 0.25], ["F", "8j", 0.1248, 0.3373, 0]]}}, "values": {"formation_energy_eV_per_atom": -1.246, "energy_above_hull_meV_per_atom": 212, "band_gap_eV": 1.85, "gap_is_direct": false, "least_direct_gap_eV": 1.97, "density_g_per_cm3": 5.38, "volume_Å3_per_atom": 11.19, "magnetic_order": "antiferromagnetic", "kind_of_order_is_decided_in_this_method": true, "net_moment_μB_per_formula_unit": 0.0, "dimensions_of_bonding": 3, "is_polar": false, "nearest_neighbours_Å": {"Cu–O": 1.91, "Cu–F": 1.95}, "neighbours": {"Cu": "2 O at 1.91 Å and 5 F (2 at 1.95 to 2.11 and 3 at 2.55 to 2.78 Å) [1 more F at 3.16 Å]", "O": "4 Cu at 1.91 Å", "F": "5 Cu (2 at 1.95 to 2.11 and 3 at 2.55 to 2.78 Å, the nearest two 123° apart)"}, "shortest_distances_of_other_pairs_Å": {"Cu–Cu": 2.83}, "lowest_mixture_of_other_formulas": [{"formula": "CuF2", "space_group": "P2_1/c", "share_of_atoms": 0.6, "formation_energy_eV_per_atom": -1.878, "structure_is_from": "the Materials Project"}, {"formula": "CuO", "space_group": "C2/c", "share_of_atoms": 0.4, "formation_energy_eV_per_atom": -0.813, "structure_is_from": "the Materials Project"}], "energy_above_that_mixture_meV_per_atom": 206, "lower_form_from_a_second_start": {"space_group": "Ibam", "cell": {"a": 4.728, "b": 8.98, "c": 5.185}, "sites": [["Cu", "8j", 0.2276, 0.1024, 0], ["O", "4a", 0, 0, 0.25], ["F", "8g", 0, 0.3251, -0.25]]}}, "notes_on_the_results": {"notes": ["Started from a learned potential's guess instead, DFT relaxes the crystal into another form, with space group Ibam and 11.01 Å³ per atom, which is 195 meV per atom lower. That form is antiferromagnetic, with moments of up to 0.70 μB within atomic spheres.", "Neighbours in that form: Cu has 2 O at 1.92 Å and 4 F (2 at 1.94 and 2 at 2.61 Å) [CuO₂F₂ square, angles 84 to 95°; 2 more F at 3.09 Å]. O has 4 Cu at 1.92 Å. F has 4 Cu (2 at 1.94 and 2 at 2.61 Å, the nearest two 141° apart). The shortest Cu–Cu distance is 2.83 Å.", "In that form the strongest bonds, judged by their lengths, form layers, but the longer bonds between those, of which the shortest is Cu–F at 2.61 Å, add up to enough for the network to count as three-dimensional.", "The other values and the later notes are of the crystal, and not of that form.", "The crystal lies 212 meV per atom above another structure of this formula, one from our own calculations in space group C2/c. That structure has a formation energy of −1.458 eV per atom and 11.1 Å³ per atom, and is listed with 10 atoms in its primitive cell. On its own mesh of k-points, that structure's gap is 2.2 eV in r²SCAN+U (a full calculation may find another magnetic order, and a gap that differs by about 1 eV).", "Occupations of the d shells' natural orbitals, out of 1 for each spin, with U = 3 eV on Cu: Cu, majority 1.00 × 2, 0.99 × 3 and minority 1.00 × 3, 0.99, 0.29.", "The electrons with a U may settle in several states, and this is the lowest that a search found in this cell.", "The band gap is indirect, from the zone-boundary point k = (0, 1, 0) to the zone-boundary point k = (0.5, 0, 0.5). The least direct gap lies at a point near k = (0, 0, 0.61). Here k is in the reciprocal axes of the conventional cell."]}, "run_times": {"relaxation_and_ground_state": ["The learned potential PET-MAD, first guess at the structure, which DFT may not use (10 atoms): 13 s on 4 vCPUs (Intel Xeon).", "r²SCAN+U single point, 38 runs: from 7 s (10 atoms, 75 k-points, light settings) to 37 s (20 atoms, 90 k-points, spin-polarised, light settings) on 4 vCPUs (AMD EPYC), summing to 11 min.", "r²SCAN+U single point, 5 runs (spin-polarised): from 8 s (20 atoms, 64 k-points, light settings) to 20 s (10 atoms, 180 k-points, light settings) on 16 vCPUs (AMD EPYC), summing to 68 s.", "r²SCAN+U search for the lowest filling of the orbitals, 5 runs (10 atoms, spin-polarised, light settings): from 9 s to 3.2 min (both of those: 3×3×3 k-mesh) on 4 vCPUs (AMD EPYC), summing to 6.4 min.", "r²SCAN+U relaxation, 6 runs (10 atoms, spin-polarised): from 9 s (75 k-points, 6 steps) to 40 s (320 k-points, 6 steps) on 16 vCPUs (AMD EPYC), summing to 1.9 min.", "r²SCAN+U relaxation, 3 runs (10 atoms, spin-polarised): from 10 s (75 k-points, 2 steps) to 22 s (96 k-points, 7 steps) on 4 vCPUs (AMD EPYC), summing to 48 s.", "r²SCAN+U single point with band energies, 2 runs (10 atoms, 360 k-points, spin-polarised): 11 s (bands at 25 k-points) and 14 s (bands at 166 k-points) on 16 vCPUs (AMD EPYC).", "Together these used 2.2 vCPU-hours."]}}